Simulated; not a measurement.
{"formula": "Ca2MgAg4Ga3", "space_group": "P-4m2", "property": "plasma frequency and Fermi velocity", "method": {"name": "r²SCAN", "program": "The DFT code and BoltzTraP2 26.3.1", "known_error": "In our tests on 28 metals, its plasma frequencies missed the measured ones by 13% in the median and were mostly too high, most of all in the magnets Fe and FeSn, at 1.7 and 2.6 times the measured."}, "notes": ["BoltzTraP2 interpolated the bands from 1536 irreducible k-points. The sums over the Fermi surface are at 300 K, without spin–orbit coupling. The plasma frequency is Drude's, unscreened. All electrons are taken to have one mean free path λ, which isn't calculated. Correlations that make electrons heavier are left out."], "values": {"plasma_frequency_eV": 5.78, "rms_fermi_velocity_1e5_m_per_s": 7.4, "resistivity_times_mean_free_path_1e-16_ohm_m2": 11.4, "lowest_plasma_frequency_eV": 5.31, "highest_plasma_frequency_eV": 6.0, "resistivity_times_mean_free_path_along_best_axis_1e-16_ohm_m2": 10.4, "resistivity_times_mean_free_path_along_worst_axis_1e-16_ohm_m2": 14.2}, "structure": {"cell": {"a": 4.279, "c": 11.49}, "sites": [["Ca", "2g", 0, 0.5, 0.2633], ["Mg", "1a", 0, 0, 0], ["Ag", "1c", 0.5, 0.5, 0.5], ["Ag", "1d", 0, 0, 0.5], ["Ag", "2g", 0, 0.5, 0.8548], ["Ga", "1b", 0.5, 0.5, 0], ["Ga", "2g", 0, 0.5, 0.6334]], "relaxed_in": "r²SCAN", "starting_structure": "a calculated one from the Alexandria database"}, "ground_state": {"method": "r²SCAN", "program": "dft", "energy_above_hull_meV_per_atom": 88, "magnetic_order": "none"}, "notes_on_the_results": {"notes": ["The plasma frequency is 6.00 eV in the ab plane and 5.31 along c, with a root mean square of 5.78. On their own k-mesh, these sums have 0.49 states per eV and atom at the Fermi level.", "The resistivity times λ is 10.4 × 10⁻¹⁶ Ω m² in the ab plane and 14.2 along c, with a harmonic mean of 11.4."]}, "run_times": {"this_property": ["r²SCAN single point with band energies (10 atoms, 256 k-points, bands at 50 k-points): 28 s on 4 vCPUs (AMD EPYC).", "r²SCAN single point with band energies, 9 runs (10 atoms, 256 k-points): from 17 s (bands at 105 k-points) to 39 s (bands at 320 k-points) on 16 vCPUs (AMD EPYC), summing to 4.7 min.", "BoltzTraP2, band interpolation and Boltzmann transport, 5 runs (10 atoms, 9 bands): from 10 s (50 irreducible k-points) to 38 s (1,536 irreducible k-points) on 4 vCPUs (AMD EPYC), summing to 89 s.", "Together these used 82 vCPU-minutes."]}}